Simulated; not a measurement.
{"formula": "Na3Li3CoCl8", "space_group": "R-3m", "property": "effective masses", "method": {"name": "r²SCAN+U without spin–orbit coupling or phonons, as the bare bands' conductivity masses, averaged over each edge's carriers at 300 K", "program": "The DFT code and BoltzTraP2 26.3.1"}, "notes": ["A carrier's mass is the harmonic mean over directions.", "The distance to the next band is the least at one k-point, among the states within 0.1 eV of the edge.", "The masses are averaged over magnetic domains.", "The moments are held in their order, which a real crystal may have lost at 300 K. Another order, even of nearly the same energy, can halve or double a heavy mass.", "Values are capped at 50 mₑ. A heavier mass is only rough, and the interpolation's noise can make it far too light.", "These masses can depend strongly on the U, and with the same U two codes differed by a quarter in one of our tests. Real carriers in such a crystal may hop as small polarons, which are left out.", "The remaining notes are on the crystal's structure and ground state.", "In our tests on five chlorides and bromides, the gap in r²SCAN with a U was up to 1.5 eV too narrow.", "r²SCAN+U can choose the wrong magnetic order, or give one to a crystal that really has none."], "caution": "Some of these results are doubtful; see the notes after them.", "values": {"electron_mass_mₑ": "over 50", "electron_masses_by_direction_mₑ": {"in the ab plane": "over 50", "along c": "over 50"}, "electron_density_of_states_mass_mₑ": 19, "effective_density_of_conduction_states_at_300_K_per_cm3": 2.1e+21, "distance_to_the_next_conduction_band_of_its_spin_eV": 0.6, "hole_mass_mₑ": 3.0, "hole_masses_by_direction_mₑ": {"in the ab plane": 2.5, "along c": 4.6}, "hole_density_of_states_mass_mₑ": 3.9, "effective_density_of_valence_states_at_300_K_per_cm3": 1.9e+20, "distance_to_the_next_valence_band_of_its_spin_eV": 0.08}, "structure": {"cell": {"a": 7.454, "c": 18.971}, "sites": [["Na", "9d", 0.5, 0, 0.5], ["Li", "9e", 0.5, 0, 0], ["Co", "3a", 0, 0, 0], ["Cl", "6c", 0, 0, 0.2568], ["Cl", "18h", 0.1599, 0.8401, 0.0725]], "relaxed_in": "r²SCAN+U (U = 2.3 eV on Co)", "starting_structure": "a calculated one from the Alexandria database"}, "ground_state": {"method": "r²SCAN+U", "program": "dft", "energy_above_hull_meV_per_atom": 9, "magnetic_order": "antiferromagnetic"}, "notes_on_the_results": {"notes": ["Electrons: 240 mₑ in the ab plane and 620 along c, with a harmonic mean of 310. Their density-of-states mass, with all bands and valleys, is 19.3 mₑ. At the edge's own wavevector, the next band of its spin lies 0.69 eV higher. Among the states within 0.1 eV of the edge, that vertical distance falls to about 0.60 eV.", "The magnetic cell is twice as large as the crystal's primitive cell. That folds the bands, so the next band can be the same one, brought from another wavevector.", "The remaining notes are on the crystal's structure and ground state.", "The spins lie 7.5 Å or more apart and hardly couple, so they would be paramagnetic at all but the lowest temperatures."], "on_the_method": {"known_error": "We have no test on magnets or on bands as narrow as its electrons', whose masses depend strongly on the functional and the U, and whose real carriers often hop as small polarons."}}, "run_times": {"this_property": ["r²SCAN+U single point with band energies, 6 runs (30 atoms, 64 k-points, spin-polarised): from 31 s (bands at 1 k-point) to 4.6 min (bands at 320 k-points) on 16 vCPUs (Intel Xeon), summing to 13 min.", "BoltzTraP2, band interpolation and Boltzmann transport (30 atoms, 10 bands, 451 irreducible k-points): 3 s on 4 vCPUs (AMD EPYC).", "Together these used 3.5 vCPU-hours."]}}